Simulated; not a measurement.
{"formula": "YbAl2", "space_group": "Fd-3m", "property": "relaxed structure and ground state", "method": {"name": "BLYP", "program": "dft", "in_general": "The crystal is relaxed with density functional theory in a plane-wave PAW code, using BLYP, a GGA functional, with spin. DFT starts from a learned potential's guess (PET-MAD or PET-OMat) where that lies near the starting structure, and from the starting structure too where the guess goes far. A few collinear magnetic orders are tried wherever a moment survives, and the relaxation keeps the starting symmetry unless such an order lowers it. All this is at 0 K, for perfectly ordered crystals, without zero-point energy, spin–orbit coupling, a Hubbard U or long-range dispersion forces."}, "notes": ["Yb's 4f electrons are in the valence. Functionals often place such levels poorly, and we haven't tested BLYP on them."], "values": {"volume_Å3_per_atom": 21.27, "density_g_per_cm3": 5.91, "formation_energy_eV_per_atom": -0.419, "band_gap_eV": 0.0, "magnetic_order": "none"}, "structure": {"origin_choice": 2, "cell": {"a": 7.992}, "sites": [["Yb", "8a", 0.125, 0.125, 0.125], ["Al", "16d", 0.5, 0.5, 0.5]], "relaxed_in": "BLYP", "starting_structure": "a calculated one from the Materials Project", "before_relaxation": {"space_group": "Fd-3m", "origin_choice": 2, "cell": {"a": 7.973}, "sites": [["Yb", "8a", 0.125, 0.125, 0.125], ["Al", "16d", 0.5, 0.5, 0.5]]}}, "notes_on_the_results": {"notes": ["Relaxed YbAl₂: space group Fd-3m, 6 atoms in the primitive cell, 21.27 Å³ per atom, 5.91 g/cm³", "Neighbours: Yb has 12 Al at 3.31 Å and 4 Yb at 3.46 Å. Al has 6 Al at 2.83 Å and 6 Yb at 3.31 Å [icosahedron].", "Formation energy: −0.419 eV per atom, from fcc Yb (space group Fm-3m) and fcc Al (space group Fm-3m).", "Magnetism: no moments. No lower state came from starting with parallel or opposed spins.", "Band gap (BLYP): none, so it is a metal. The density of states at the Fermi level, averaged over about 0.1 eV, is 0.80 per eV per atom."]}, "run_times": {"this_calculation": ["BLYP single point, 12 runs: from 1 s (6 atoms, 7×7×7 k-mesh, light settings) to 68 s (12 atoms, 216 k-points, spin-polarised, light settings) on 4 vCPUs, summing to 3.0 min.", "BLYP relaxation (6 atoms, 7×7×7 k-mesh, 4 steps): 5 s on 4 vCPUs (AMD EPYC).", "BLYP single point with band energies (6 atoms, 7×7×7 k-mesh, bands at 72 k-points): 10 s on 4 vCPUs (Intel Xeon).", "Together these used 13 vCPU-minutes."]}}